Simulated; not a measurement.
{"material": "LaPt₅ on AlN(000-1)", "family": "contacts to nitride semiconductors", "design": {"semiconductor": "AlN", "face": "(000-1)", "contact": "LaPt5"}, "name": "LaPt₅ on AlN(000-1)", "semiconductor": "AlN", "semiconductor_face": "(000-1)", "contact": "LaPt5", "contact_structure": "relaxed from COD 1523073", "contact_space_group": "P6/mmm", "spin": "none, so any magnetic order is left out", "terminating_element": null, "segregated_element": null, "method": "Periodic cells of alternating semiconductor and contact, each with two interfaces and its own orientation of the contact, which takes the strain. The learned potential PET-MAD chose each cell's endings and arrangement. Our DFT code then relaxed all but the semiconductor's middle in r²SCAN (PAW, 480 eV). A barrier joins r²SCAN's Fermi level to the bulk's HSE06 band edges through the electrostatic potential in that middle, with spin–orbit coupling in the valence edge. It is the named face's, and the interface energy is the mean of that face's and the opposite one's. The interface energy is against the bulk semiconductor and the strained contact, whose strain energy is the learned potential's, at the chemical potentials given, which are in the middle of any range that is left free, and against the pure element for any added atoms. That with no reservoir has each cell at the potentials that favour it least, of those that the two crystals allow. A relaxation has settled once its forces are under 0.12 eV/Å and the next step promises under 0.03 eV, or once they are under 0.35 eV/Å and two steps have gained under 0.03 eV.", "check_against_measurements": {"summary": "This method failed its comparison with measurements on such contacts. Against published electron barriers of 13 contacts on GaN and AlN, it was 1.16 eV off (root mean square), though studies of n-type and p-type layers differ by more than that among themselves. Within one study, the difference between two contacts was 1.00 eV off, which is worse than the 0.42 eV of predicting none. AlGaN₂, BN, most compounds and interface energies are unchecked. That comparison came before the search was made to favour stoichiometric faces, and a rerun of most of its cases was still worse than predicting none. The calculated gaps of GaN and AlN are 3.15 and 5.61 eV, against a measured 3.43 (Liu et al., MRS Proceedings) and 6.02 (Physical Review B 82, 075208, 2010). So these values are this method's, and aren't known to be a real contact's.", "properties": {}}, "notes": ["on this polar face the barrier is rough, as the potential's slope in the semiconductor's middle is followed in a straight line to the face", "every interface is clean and at 0 K; the search lets the outer 3 to 4 Å of each crystal mix, which for a reactive metal can take up most or all of the contact, as that may be only 11 Å thick", "the search is short and can miss the lowest arrangement, and the barriers have no image lowering or band bending", "the k-mesh is shifted to leave out the zone's centre, so states at a band's very edge aren't sampled; a negative barrier means that the Fermi level lies in the band, and its size is rough", "VASP supplied the band edges' small steps from the k-mesh to the true extrema, and the spin–orbit shift", "in choosing the cells, any more or less N than a stoichiometric face has was priced at whichever end of the semiconductor's range of chemical potentials favours it least", "the search could add or remove outer atoms, so the element that meets the contact needn't be the one that usually ends this face"], "electron_barrier_eV": 3.52, "hole_barrier_eV": 2.09, "hse06_band_gap_eV": 5.61, "interface_energy_J_per_m2": 1.33, "interface_energy_with_no_reservoir_J_per_m2": 1.65, "values_are": "means over the cells", "cells_without_a_result": 0, "barrier_standard_error_eV": 0.29, "barrier_standard_error_is": "from these cells' scatter", "chemical_potentials_against_the_elements_eV": {"Al": -1.63, "N": -1.63, "La": -2.51, "Pt": -0.5}, "cells": [{"contact_face": "(0001)", "contact_strains_percent": [-0.9, -0.9], "area_angstrom2": 25.1, "formula": "Al27La3N27Pt16", "electron_barrier_eV": 3.82, "hole_barrier_eV": 1.79, "interface_energy_J_per_m2": 1.36, "rough_electron_barrier_at_the_opposite_face_eV": 3.09, "k_mesh": [6, 6, 1], "largest_force_eV_per_angstrom": 0.049, "relaxation_settled": true, "thickest_mixed_layer_angstrom": 0.0, "contact_atoms": 19, "contact_atoms_over_3.6_angstrom_from_the_semiconductors": 12, "structure_from_the_learned_potential": {"lattice_angstrom": [[4.659, 2.69, 0.0], [-4.659, 2.69, 0.0], [0.003, 1.782, 36.289]], "species": ["La", "Pt", "Pt", "Pt", "Pt", "Pt", "Pt", "Al", "Al", "Al", "N", "N", "N", "Al", "Al", "Al", "N", "N", "N", "Al", "Al", "Al", "N", "N", "N", "Al", "Al", "Al", "N", "N", "N", "Al", "Al", "Al", "N", "N", "N", "Al", "Al", "Al", "N", "N", "N", "Al", "Al", "Al", "N", "N", "N", "Al", "Al", "Al", "N", "N", "N", "Al", "Al", "Al", "N", "N", "N", "Pt", "Pt", "La", "Pt", "Pt", "Pt", "La", "Pt", "Pt", "Pt", "Pt", "Pt"], "cartesian_positions_angstrom": [[-0.003, 1.796, -15.37], [1.551, 4.487, -15.054], [-1.554, 4.487, -15.054], [-2.319, 3.132, -12.742], [2.318, 3.132, -12.742], [0.0, 4.495, -12.742], [-0.001, 1.793, -12.457], [1.543, 2.683, -10.292], [-0.0, 0.012, -10.292], [-1.542, 2.684, -10.291], [0.001, 3.59, -9.675], [3.102, 3.584, -9.674], [1.557, 0.893, -9.674], [-0.0, 3.588, -7.756], [3.105, 3.586, -7.756], [1.554, 0.896, -7.755], [-1.553, 2.69, -7.176], [-0.0, 0.0, -7.177], [1.552, 2.689, -7.177], [-1.552, 2.69, -5.269], [0.0, 0.0, -5.27], [1.553, 2.69, -5.27], [1.553, 0.896, -4.684], [-1.553, 0.896, -4.684], [-0.0, 3.586, -4.684], [1.553, 0.897, -2.781], [-1.553, 0.897, -2.781], [0.0, 3.586, -2.781], [-1.553, 2.69, -2.193], [0.0, 0.0, -2.193], [1.553, 2.69, -2.193], [-1.553, 2.69, -0.294], [0.0, 0.0, -0.294], [1.553, 2.69, -0.294], [1.553, 0.897, 0.294], [-1.553, 0.897, 0.294], [0.0, 3.586, 0.294], [1.553, 0.897, 2.193], [-1.553, 0.897, 2.193], [0.0, 3.586, 2.193], [-1.553, 2.69, 2.781], [0.0, 0.0, 2.781], [1.553, 2.69, 2.781], [-1.551, 2.69, 4.685], [0.001, -0.002, 4.685], [1.552, 2.691, 4.685], [1.553, 0.896, 5.267], [-1.552, 0.896, 5.267], [0.0, 3.586, 5.277], [-1.552, 0.897, 7.168], [1.554, 0.896, 7.168], [0.001, 3.586, 7.189], [-1.56, 2.686, 7.759], [0.0, 0.008, 7.758], [1.561, 2.685, 7.758], [-1.537, 2.696, 9.666], [0.003, 5.362, 9.666], [1.541, 2.696, 9.666], [3.107, 3.584, 10.208], [-3.104, 3.584, 10.209], [0.002, 3.585, 10.207], [3.11, 3.582, 12.277], [1.552, 0.897, 12.277], [0.003, 3.582, 12.606], [-2.322, 2.232, 14.538], [0.006, 0.883, 14.539], [2.334, 2.233, 14.538], [0.0, 3.579, 16.755], [3.11, 3.577, 16.766], [-3.102, 3.579, 16.767], [-2.327, 2.228, 18.991], [2.334, 2.23, 18.991], [0.004, 0.882, 18.991]]}, "structure_relaxed_in_r2scan": {"lattice_angstrom": [[4.659, 2.69, 0.0], [-4.659, 2.69, 0.0], [0.003, 1.785, 36.236]], "species": ["La", "Pt", "Pt", "Pt", "Pt", "Pt", "Pt", "Al", "Al", "Al", "N", "N", "N", "Al", "Al", "Al", "N", "N", "N", "Al", "Al", "Al", "N", "N", "N", "Al", "Al", "Al", "N", "N", "N", "Al", "Al", "Al", "N", "N", "N", "Al", "Al", "Al", "N", "N", "N", "Al", "Al", "Al", "N", "N", "N", "Al", "Al", "Al", "N", "N", "N", "Al", "Al", "Al", "N", "N", "N", "Pt", "Pt", "La", "Pt", "Pt", "Pt", "La", "Pt", "Pt", "Pt", "Pt", "Pt"], "cartesian_positions_angstrom": [[-0.001, 1.792, -15.37], [1.548, 4.479, -15.056], [-1.549, 4.478, -15.056], [-2.311, 3.125, -12.729], [2.309, 3.125, -12.729], [-0.001, 4.501, -12.73], [-0.001, 1.789, -12.478], [1.548, 2.689, -10.293], [0.0, 0.008, -10.297], [-1.548, 2.689, -10.293], [0.0, 3.59, -9.667], [3.105, 3.587, -9.667], [1.554, 0.897, -9.667], [0.0, 3.588, -7.76], [3.106, 3.587, -7.76], [1.553, 0.897, -7.76], [-1.553, 2.691, -7.174], [-0.0, 0.001, -7.173], [1.553, 2.69, -7.174], [-1.553, 2.69, -5.27], [-0.0, 0.0, -5.27], [1.553, 2.69, -5.27], [1.553, 0.897, -4.684], [-1.553, 0.897, -4.684], [0.0, 3.587, -4.684], [1.553, 0.897, -2.781], [-1.553, 0.897, -2.781], [0.0, 3.586, -2.781], [-1.553, 2.69, -2.193], [0.0, 0.0, -2.193], [1.553, 2.69, -2.193], [-1.553, 2.69, -0.294], [0.0, 0.0, -0.294], [1.553, 2.69, -0.294], [1.553, 0.897, 0.294], [-1.553, 0.897, 0.294], [0.0, 3.586, 0.294], [1.553, 0.897, 2.193], [-1.553, 0.897, 2.193], [0.0, 3.586, 2.193], [-1.553, 2.69, 2.781], [0.0, 0.0, 2.781], [1.553, 2.69, 2.781], [-1.552, 2.69, 4.685], [0.0, -0.001, 4.685], [1.552, 2.69, 4.685], [1.554, 0.896, 5.267], [-1.553, 0.896, 5.267], [0.0, 3.586, 5.273], [-1.552, 0.896, 7.17], [1.553, 0.895, 7.17], [0.001, 3.585, 7.182], [-1.556, 2.686, 7.758], [0.0, 0.004, 7.758], [1.558, 2.686, 7.758], [-1.543, 2.694, 9.666], [0.001, 5.368, 9.667], [1.545, 2.694, 9.666], [3.106, 3.585, 10.217], [-3.104, 3.585, 10.217], [0.001, 3.585, 10.227], [3.13, 3.583, 12.291], [1.533, 0.891, 12.291], [0.002, 3.584, 12.604], [-2.331, 2.236, 14.541], [0.0, 0.898, 14.559], [2.332, 2.236, 14.54], [0.001, 3.58, 16.718], [3.097, 3.577, 16.756], [-3.094, 3.577, 16.756], [-2.33, 2.236, 18.951], [2.333, 2.235, 18.951], [0.002, 0.895, 18.946]]}}, {"contact_face": "(10-10)", "contact_strains_percent": [6.1, -0.9], "area_angstrom2": 50.1, "formula": "Al54La7N54Pt29", "electron_barrier_eV": 3.23, "hole_barrier_eV": 2.38, "interface_energy_J_per_m2": 1.3, "rough_electron_barrier_at_the_opposite_face_eV": 3.05, "k_mesh": [6, 4, 1], "largest_force_eV_per_angstrom": 0.03, "relaxation_settled": true, "thickest_mixed_layer_angstrom": 0.0, "contact_atoms": 36, "contact_atoms_over_3.6_angstrom_from_the_semiconductors": 24, "structure_from_the_learned_potential": {"lattice_angstrom": [[4.659, 2.69, 0.0], [-4.659, 8.069, 0.0], [0.352, -0.824, 36.761]], "species": ["La", "La", "Pt", "Pt", "Pt", "Pt", "Pt", "Pt", "Pt", "Pt", "Pt", "Pt", "Al", "Al", "Al", "Al", "Al", "Al", "N", "N", "N", "N", "N", "N", "Al", "Al", "Al", "Al", "Al", "Al", "N", "N", "N", "N", "N", "N", "Al", "Al", "Al", "Al", "Al", "Al", "N", "N", "N", "N", "N", "N", "Al", "Al", "Al", "Al", "Al", "Al", "N", "N", "N", "N", "N", "N", "Al", "Al", "Al", "Al", "Al", "Al", "N", "N", "N", "N", "N", "N", "Al", "Al", "Al", "Al", "Al", "Al", "N", "N", "N", "N", "N", "N", "Al", "Al", "Al", "Al", "Al", "Al", "N", "N", "N", "N", "N", "N", "Al", "Al", "Al", "Al", "Al", "Al", "N", "N", "N", "N", "N", "N", "Al", "Al", "Al", "Al", "Al", "Al", "N", "N", "N", "N", "N", "N", "La", "Pt", "La", "La", "Pt", "Pt", "Pt", "Pt", "Pt", "Pt", "Pt", "Pt", "La", "La", "Pt", "Pt", "Pt", "Pt", "Pt", "Pt", "Pt", "Pt", "Pt", "Pt"], "cartesian_positions_angstrom": [[0.353, 7.464, -15.204], [2.634, 3.408, -15.195], [-0.848, 4.043, -15.008], [-3.101, 8.102, -14.997], [0.052, 5.35, -12.791], [-0.009, 10.696, -12.77], [0.015, 2.615, -12.783], [-2.302, 6.682, -12.76], [-2.305, 9.381, -12.678], [-2.295, 4.0, -12.674], [2.324, 4.002, -12.429], [0.025, 8.026, -12.429], [-1.555, 8.065, -10.307], [1.555, 2.688, -10.304], [-1.549, 2.69, -10.298], [1.552, 8.059, -10.293], [0.008, 5.391, -10.281], [4.645, 2.688, -10.259], [-3.106, 8.962, -9.691], [-0.001, 3.585, -9.689], [-1.56, 6.275, -9.685], [1.564, 6.275, -9.662], [-0.002, 8.965, -9.658], [3.106, 3.589, -9.647], [-0.001, 3.586, -7.763], [1.554, 0.897, -7.761], [-1.556, 6.276, -7.76], [-0.001, 8.964, -7.747], [1.556, 6.276, -7.748], [3.104, 3.589, -7.742], [-0.001, 5.379, -7.182], [-4.656, 8.07, -7.176], [-1.556, 8.068, -7.178], [1.549, 2.688, -7.179], [-3.105, 5.379, -7.174], [-1.55, 2.692, -7.171], [1.554, 8.069, -5.268], [-1.554, 8.069, -5.27], [3.108, 5.381, -5.266], [-0.0, 5.379, -5.272], [0.002, 0.0, -5.269], [1.552, 2.689, -5.27], [-0.001, 8.965, -4.685], [1.553, 0.896, -4.684], [1.552, 6.275, -4.685], [-1.552, 6.276, -4.685], [3.106, 3.585, -4.686], [0.001, 3.587, -4.684], [0.0, 8.966, -2.781], [1.553, 0.897, -2.781], [1.553, 6.276, -2.781], [-1.553, 6.276, -2.781], [3.106, 3.586, -2.781], [0.0, 3.586, -2.781], [1.553, 8.069, -2.193], [-1.553, 8.069, -2.193], [3.106, 5.38, -2.193], [0.0, 5.38, -2.193], [0.0, 0.0, -2.193], [1.553, 2.69, -2.193], [1.553, 8.069, -0.294], [-1.553, 8.069, -0.294], [3.106, 5.38, -0.294], [0.0, 5.38, -0.294], [0.0, 0.0, -0.294], [1.553, 2.69, -0.294], [0.0, 8.966, 0.294], [1.553, 0.897, 0.294], [1.553, 6.276, 0.294], [-1.553, 6.276, 0.294], [3.106, 3.586, 0.294], [0.0, 3.586, 0.294], [0.0, 8.966, 2.193], [1.553, 0.897, 2.193], [1.553, 6.276, 2.193], [-1.553, 6.276, 2.193], [3.106, 3.586, 2.193], [0.0, 3.586, 2.193], [1.553, 8.069, 2.781], [-1.553, 8.069, 2.781], [3.106, 5.38, 2.781], [0.0, 5.38, 2.781], [0.0, 0.0, 2.781], [1.553, 2.69, 2.781], [1.557, 8.066, 4.68], [-1.551, 8.07, 4.678], [3.104, 5.377, 4.682], [0.002, 5.378, 4.683], [-0.0, 0.005, 4.68], [1.554, 2.691, 4.683], [0.004, 8.968, 5.261], [1.555, 0.896, 5.272], [1.553, 6.273, 5.28], [-1.551, 6.277, 5.271], [3.104, 3.586, 5.282], [-0.004, 3.583, 5.273], [0.015, 8.976, 7.149], [1.56, 0.9, 7.168], [-1.546, 6.28, 7.167], [-0.017, 3.574, 7.173], [1.554, 6.264, 7.186], [3.098, 3.592, 7.189], [-3.102, 5.382, 7.751], [-1.528, 8.083, 7.747], [-0.01, 5.366, 7.76], [0.007, 0.002, 7.758], [1.539, 2.686, 7.764], [3.099, 5.375, 7.796], [-3.08, 5.349, 9.631], [-1.466, 8.118, 9.63], [-0.006, 0.039, 9.641], [-0.035, 5.368, 9.654], [1.528, 2.662, 9.66], [3.058, 5.35, 9.739], [1.505, 6.275, 10.26], [-1.548, 6.316, 10.273], [3.082, 3.545, 10.267], [-0.027, 3.569, 10.271], [-3.061, 8.947, 10.291], [0.063, 9.003, 10.341], [-2.986, 7.203, 12.055], [-0.261, 3.393, 12.369], [2.731, 2.806, 12.582], [0.761, 6.242, 12.6], [-1.709, 5.225, 14.132], [0.627, 1.178, 14.148], [2.979, 5.232, 14.664], [-1.656, 7.933, 14.754], [0.681, 9.279, 14.807], [0.642, 3.877, 14.854], [3.024, 2.534, 15.6], [0.666, 6.609, 15.612], [0.7, 1.194, 17.167], [-1.654, 5.26, 17.159], [-0.488, 8.606, 17.151], [1.881, 4.588, 17.095], [3.022, 2.565, 18.6], [0.693, 6.584, 18.596], [-1.635, 7.942, 19.44], [0.704, 3.899, 19.436], [0.703, 9.28, 19.46], [3.033, 5.254, 19.417], [0.687, 1.199, 20.24], [-1.609, 5.249, 20.227]]}, "structure_relaxed_in_r2scan": {"lattice_angstrom": [[4.659, 2.69, 0.0], [-4.659, 8.069, 0.0], [0.336, -0.697, 36.744]], "species": ["La", "La", "Pt", "Pt", "Pt", "Pt", "Pt", "Pt", "Pt", "Pt", "Pt", "Pt", "Al", "Al", "Al", "Al", "Al", "Al", "N", "N", "N", "N", "N", "N", "Al", "Al", "Al", "Al", "Al", "Al", "N", "N", "N", "N", "N", "N", "Al", "Al", "Al", "Al", "Al", "Al", "N", "N", "N", "N", "N", "N", "Al", "Al", "Al", "Al", "Al", "Al", "N", "N", "N", "N", "N", "N", "Al", "Al", "Al", "Al", "Al", "Al", "N", "N", "N", "N", "N", "N", "Al", "Al", "Al", "Al", "Al", "Al", "N", "N", "N", "N", "N", "N", "Al", "Al", "Al", "Al", "Al", "Al", "N", "N", "N", "N", "N", "N", "Al", "Al", "Al", "Al", "Al", "Al", "N", "N", "N", "N", "N", "N", "Al", "Al", "Al", "Al", "Al", "Al", "N", "N", "N", "N", "N", "N", "La", "Pt", "La", "La", "Pt", "Pt", "Pt", "Pt", "Pt", "Pt", "Pt", "Pt", "La", "La", "Pt", "Pt", "Pt", "Pt", "Pt", "Pt", "Pt", "Pt", "Pt", "Pt"], "cartesian_positions_angstrom": [[0.42, 7.313, -15.226], [2.684, 3.259, -15.225], [-0.8, 3.955, -14.973], [-3.079, 7.995, -14.974], [-0.019, 5.384, -12.705], [-0.019, 10.772, -12.71], [-0.024, 2.673, -12.676], [-2.335, 6.74, -12.676], [-2.344, 9.441, -12.653], [-2.344, 4.056, -12.644], [2.284, 4.069, -12.495], [-0.018, 8.097, -12.495], [-1.564, 8.058, -10.322], [1.551, 2.688, -10.327], [-1.538, 2.693, -10.309], [1.558, 8.066, -10.318], [0.014, 5.393, -10.234], [4.639, 2.688, -10.236], [-3.11, 8.962, -9.677], [0.006, 3.591, -9.666], [-1.556, 6.275, -9.663], [1.572, 6.282, -9.655], [-0.005, 8.958, -9.665], [3.097, 3.592, -9.647], [0.002, 3.583, -7.76], [1.558, 0.899, -7.766], [-1.558, 6.278, -7.759], [-0.001, 8.959, -7.761], [1.564, 6.281, -7.754], [3.099, 3.59, -7.752], [0.004, 5.382, -7.177], [-4.657, 8.069, -7.18], [-1.554, 8.069, -7.17], [1.551, 2.688, -7.167], [-3.107, 5.382, -7.165], [-1.549, 2.691, -7.162], [1.553, 8.07, -5.267], [-1.554, 8.071, -5.269], [3.108, 5.381, -5.266], [0.001, 5.38, -5.272], [0.0, -0.0, -5.274], [1.553, 2.688, -5.268], [-0.0, 8.967, -4.682], [1.551, 0.895, -4.681], [1.553, 6.276, -4.682], [-1.552, 6.277, -4.682], [3.107, 3.586, -4.683], [0.002, 3.588, -4.681], [0.0, 8.966, -2.781], [1.553, 0.897, -2.781], [1.553, 6.276, -2.781], [-1.553, 6.276, -2.781], [3.106, 3.586, -2.781], [0.0, 3.586, -2.781], [1.553, 8.069, -2.193], [-1.553, 8.069, -2.193], [3.106, 5.38, -2.193], [0.0, 5.38, -2.193], [0.0, 0.0, -2.193], [1.553, 2.69, -2.193], [1.553, 8.069, -0.294], [-1.553, 8.069, -0.294], [3.106, 5.38, -0.294], [0.0, 5.38, -0.294], [0.0, 0.0, -0.294], [1.553, 2.69, -0.294], [0.0, 8.966, 0.294], [1.553, 0.897, 0.294], [1.553, 6.276, 0.294], [-1.553, 6.276, 0.294], [3.106, 3.586, 0.294], [0.0, 3.586, 0.294], [0.0, 8.966, 2.193], [1.553, 0.897, 2.193], [1.553, 6.276, 2.193], [-1.553, 6.276, 2.193], [3.106, 3.586, 2.193], [0.0, 3.586, 2.193], [1.553, 8.069, 2.781], [-1.553, 8.069, 2.781], [3.106, 5.38, 2.781], [0.0, 5.38, 2.781], [0.0, 0.0, 2.781], [1.553, 2.69, 2.781], [1.556, 8.065, 4.68], [-1.553, 8.069, 4.678], [3.102, 5.377, 4.683], [-0.001, 5.375, 4.685], [-0.002, 0.002, 4.68], [1.551, 2.689, 4.685], [0.004, 8.967, 5.258], [1.553, 0.894, 5.267], [1.551, 6.273, 5.275], [-1.553, 6.277, 5.267], [3.104, 3.585, 5.276], [-0.006, 3.581, 5.272], [0.014, 8.973, 7.148], [1.559, 0.898, 7.166], [-1.547, 6.276, 7.166], [-0.02, 3.573, 7.177], [1.552, 6.261, 7.183], [3.094, 3.588, 7.185], [-3.105, 5.38, 7.748], [-1.53, 8.079, 7.737], [-0.011, 5.368, 7.752], [0.006, -0.001, 7.751], [1.538, 2.682, 7.753], [3.094, 5.369, 7.788], [-3.079, 5.344, 9.635], [-1.468, 8.117, 9.621], [-0.011, 0.04, 9.64], [-0.037, 5.364, 9.652], [1.524, 2.663, 9.654], [3.054, 5.347, 9.737], [1.5, 6.269, 10.26], [-1.546, 6.322, 10.263], [3.076, 3.541, 10.262], [-0.029, 3.566, 10.234], [-3.058, 8.946, 10.272], [0.059, 8.998, 10.334], [-2.994, 7.212, 12.044], [-0.235, 3.425, 12.342], [2.728, 2.817, 12.602], [0.743, 6.284, 12.614], [-1.694, 5.26, 14.084], [0.637, 1.2, 14.091], [2.995, 5.265, 14.646], [-1.626, 7.978, 14.713], [0.718, 9.32, 14.826], [0.656, 3.903, 14.852], [3.055, 2.571, 15.58], [0.696, 6.649, 15.585], [0.708, 1.244, 17.164], [-1.62, 5.284, 17.156], [-0.491, 8.62, 17.128], [1.911, 4.624, 17.077], [3.024, 2.589, 18.557], [0.721, 6.624, 18.555], [-1.635, 7.975, 19.439], [0.726, 3.933, 19.432], [0.708, 9.3, 19.458], [3.05, 5.298, 19.411], [0.681, 1.231, 20.225], [-1.583, 5.29, 20.215]]}}], "notes_on_the_results": {"notes": ["the search could add or remove atoms at the chemical potentials given, as if from a reservoir, and the interface energy includes what that gained; had the two crystals been their only source, with pure elements left over, the same cells would give 1.65 J/m², or less if those elements reacted in turn"]}, "run_times": ["structure search with the learned potential PET-MAD, 2 runs (73 to 144 atoms): 384 to 940 s each on 16 vCPUs (AMD EPYC).", "r²SCAN relaxation in our DFT code, 2 runs (73 to 144 atoms): 59 to 244 s each on 16 vCPUs (AMD EPYC).", "r²SCAN single point in our DFT code (73 atoms): 89 s on 16 vCPUs (AMD EPYC).", "r²SCAN single point in our DFT code (144 atoms): 154 s on 16 vCPUs (AMD EPYC)."]}